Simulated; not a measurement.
{"material": "amorphous In₄₆Sn₂₇Ga₁₄Zn₁₃ oxide", "family": "amorphous oxide semiconductors", "design": {"base": "In", "second": "Sn", "second_percent": 27, "third": "Zn", "third_percent": 13, "fourth": "Ga", "fourth_percent": 14}, "nominal_atomic_percent": {"Ga": 5.45, "In": 17.9, "O": 61.09, "Sn": 10.51, "Zn": 5.06}, "method": "The learned potential PET-MAD-S 1.6 cooled 6 melts of about 100 atoms (starting temperature 3600 to 4000 K) at 78 to 250 K/ps, with its pressure corrected to DFT's, to 45% of their starting temperature, and then to 300 K in a few ps. r²SCAN+rVV10 then relaxed each glass's atoms and volume at 0 K. Springs kept the hot anions from pairing. So fast a quench leaves more disorder than a real glass has, and the composition may really crystallise or unmix. VASP then calculated the cells in r²SCAN+rVV10 at one k-point, without spin. A cell counts as relaxed if no force is over 0.15 eV/Å. A learned potential proposes how the ions follow a strain or a field, and directions in which it slides are pinned. That can leave one cell's modulus a fifth too high. The moduli are Voigt's averages, an upper bound. Neighbours are counted within 1.32 times the cation's usual distance to its three nearest anions, and their means are over the cations. The mean bond length averages each kind of bond's median. The formation energy is from the elements' crystals and molecules, whose runs had their own cutoff and k-meshes, with no correction. The electrons' responses are plain r²SCAN's. ε∞ is from our DFT code, by perturbation theory on a 3×3×3 mesh, with the cells as VASP had relaxed them. The ions' part of κ is VASP's, with Born charges from a finite field at one k-point. The spectrum is VASP's, of independent electrons on a 3×3×3 mesh, with the empty bands raised by HSE06's shift. Tauc's line is fitted where α is 30,000 to 200,000 per cm, and no gap is given where it ends well below the cells' lowest transitions. The index is at 633 nm, from our DFT code's ε∞, with that spectrum's dispersion.", "check_against_measurements": {"summary": "Against measurements on dense films and bulk glasses of oxides and oxynitrides, this method's mean error, and its root-mean-square error in a change, were: density 1% low and 5% (45 cases); Young's modulus 18% low and 21% (29 cases); index 1% high and 3% (34 cases); dielectric constant κ 3% low and 37% (76 cases); Tauc gap 13% low and 23% (31 cases, and 1 with no value). Over amorphous materials of all sorts, they were 1% high and 2% for 50 bond lengths, and 1% high and 13% for 53 coordination numbers. No formation energy or thermal conductivity was compared. Those cases had ε∞ from VASP's finite field at one k-point, so the index and κ with our DFT code's ε∞ haven't been compared with measurements.", "properties": {"density": {"bar": "met", "least_change_taken_as_resolved": "12%"}, "Young's modulus": {"bar": "missed, with an error in a change of 21% (23% among films), against a bar of 11% and 64% for predicting no change", "least_change_taken_as_resolved": "26%"}, "refractive index": {"bar": "missed, with an error in a change of 4.1% among films, against a bar of 3.5% and 19% for predicting no change", "least_change_taken_as_resolved": "7%"}, "dielectric constant κ": {"bar": "missed, with an error in a change of 37% (45% among films), against a bar of 15% and 90% for predicting no change", "least_change_taken_as_resolved": "57%"}, "mean bond length": {"bar": "missed, with an error in a change of 2.7% among films, against a bar of 2% and 22% for predicting no change", "least_change_taken_as_resolved": "4%"}, "mean coordination number": {"bar": "missed, with an error in a change of 13% (15% among films), against a bar of 10% and 69% for predicting no change", "least_change_taken_as_resolved": "17%"}}}, "density_g_per_cm3": {"mean": 6.504, "standard_error": 0.033, "cells": 6}, "youngs_modulus_gpa": {"mean": 115.196, "standard_error": 3.421, "cells": 6}, "refractive_index": {"mean": 2.134, "standard_error": 0.008, "cells": 4}, "static_dielectric_constant": {"mean": 15.067, "standard_error": 0.54, "cells": 4}, "tauc_gap_ev": {"mean": 2.175, "standard_error": 0.036, "cells": 4}, "mean_coordination": {"mean": 5.464, "standard_error": 0.023, "cells": 6}, "mean_bond_length_angstrom": {"mean": 2.087, "standard_error": 0.002, "cells": 6}, "formation_energy_ev_per_atom": {"mean": -1.784, "standard_error": 0.008, "cells": 6}, "reuss_lower_bound_on_youngs_modulus_gpa": 103.536, "neighbours": {"Ga": {"O": {"number": 4.667, "median_distance_angstrom": 1.898}}, "In": {"O": {"number": 5.682, "median_distance_angstrom": 2.163}}, "O": {"Ga": {"number": 0.421, "median_distance_angstrom": 1.898}, "In": {"number": 1.661, "median_distance_angstrom": 2.163}, "Sn": {"number": 1.0, "median_distance_angstrom": 2.061}, "Zn": {"number": 0.396, "median_distance_angstrom": 2.033}}, "Sn": {"O": {"number": 5.81, "median_distance_angstrom": 2.061}}, "Zn": {"O": {"number": 4.833, "median_distance_angstrom": 2.033}}}, "spectrum": {"note": "Near and below the gap it includes the defect states that so fast a quench leaves.", "photon_energy_ev": [1.2, 1.7, 2.2, 2.7, 3.2, 3.7, 4.2, 4.7, 5.2], "epsilon_2": [0.0, 0.012, 0.046, 0.179, 0.477, 0.885, 1.135, 1.404, 1.584]}, "notes_on_the_results": {"remarks": ["1 of the 6 melts showed Bragg peaks at first, and ended amorphous only when cooled again, faster.", "HSE06's highest filled and lowest empty levels at Γ, which may be a defect's, lie 2.11, 2.18, 2.16, 1.57 eV apart in the cells. It puts the six levels on each side of the gap 1.13 eV further apart, on average, than r²SCAN does.", "Tauc's line is fitted to the cells' mean r²SCAN spectrum of independent electrons, raised by that much, where α is 30,000 to 200,000 cm⁻¹. α first reaches 10,000 cm⁻¹ at 2.70 eV and 100,000 cm⁻¹ at 4.10 eV, in the mean spectrum without one cell whose r²SCAN gap is under 1 eV and under half of the widest cell's.", "The cells' own indices are 2.125, 2.118, 2.141, 2.152, and those cells' mean density is 6.469 g/cm³."]}, "run_times": ["r²SCAN response to a field in our DFT code, 4 runs (98 to 103 atoms): 27 to 31 s each on one H100."]}